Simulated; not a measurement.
{"formula": "TlCaVF6", "space_group": "Imma", "property": "magnetic ground state among collinear orders", "method": {"name": "r²SCAN+U (U = 1 eV on V)", "program": "dft", "known_error": "On oxides and halides with a U in our tests, it told rightly whether a magnet has a net moment or is an antiferromagnet in 158 of 184, missed measured ordered moments by 0.3 μB on average, and gave an order to 10 of 11 that really have none. Its competing phases and elements may have used any of our builds. Put on one zero, their energies agreed within 0.13 meV per atom in nine of ten, but about one magnetic run in fifty ended in another state."}, "notes": ["The moments are spins alone, and a site's is that within a sphere whose radius is about 0.4 of its atom's shortest bond.", "The values with spin–orbit coupling rest on a further run, with no atom moved and the spins started along c. All the others leave it out.", "In our tests on five chlorides and bromides, the gap in r²SCAN with a U was up to 1.5 eV too narrow. We have tested no fluoride, whose gap may be several eV too narrow."], "caution": "Some of these results are doubtful; see the notes after them.", "structure": {"cell": {"a": 7.518, "b": 7.401, "c": 10.087}, "sites": [["Tl", "4e", 0, 0.25, 0.6446], ["Ca", "4c", 0.25, 0.25, 0.25], ["V", "4a", 0, 0, 0], ["F", "4e", 0, 0.25, 0.3642], ["F", "4e", 0, 0.25, 1.0724], ["F", "16j", 0.1801, -0.0282, 0.1314]], "relaxed_in": "r²SCAN+U (U = 1 eV on V)", "starting_structure": "a calculated one from the Alexandria database"}, "values": {"magnetic_order": "ferromagnetic", "kind_of_order_is_decided_in_this_method": false, "net_moment_μB_per_formula_unit": 2.0, "magnetisation_T": 0.17, "site_moments_μB": {"V": 1.52}, "with_spin_orbit": {"sizes_of_spin_moments_μB": {"V": 1.52}, "net_spin_moment_μB_per_formula_unit": 2.0}, "without_it_on_the_same_k_points": {"sizes_of_spin_moments_μB": {"V": 1.52}, "net_spin_moment_μB_per_formula_unit": 2.0}, "list_of_orders": [{"order": "spins opposed in none of the V–V pairs at 3.70 Å and all at 6.29 Å", "energy_meV_per_magnetic_atom": -0.1}, {"order": "spins opposed in none of the V–V pairs at 3.70 Å and half at 6.29 Å", "energy_meV_per_magnetic_atom": -0.1}, {"order": "parallel spins", "energy_meV_per_magnetic_atom": 0}, {"order": "spins opposed in half of the V–V pairs at 3.70 Å and half at 6.29 Å", "energy_meV_per_magnetic_atom": 0.1}, {"order": "spins opposed in all of the V–V pairs at 3.70 Å and all at 6.29 Å", "energy_meV_per_magnetic_atom": 0.2}]}, "ground_state": {"method": "r²SCAN+U", "program": "dft", "energy_above_hull_meV_per_atom": 41}, "notes_on_the_results": {"notes": ["By their coarse meshes of k-points, the list's energies can be several meV off.", "The lowest orders that were compared lie within 1 meV per magnetic atom of each other, so in this method the crystal would order only below about 10 K, if at all, unless other pairs of spins couple more strongly.", "The crystal's relaxation moved far from the starting structure.", "The magnetic order is undecided, since the lowest states are too close to rank with confidence. One of them has opposed spins and no net moment, and the values are for another.", "No state is clearly lower than this one, of those found from 14 collinear starts. The list's distances and energies, per V, are from rougher runs with fewer k-points, on the structure relaxed from parallel spins. With the full k-points, and relaxed only where that promised a gain, the best other state lies 0.1 meV per V lower. That is so slight that parallel spins are shown by convention. The gap depends on the order: in r²SCAN+U and on the same k-points, another state, with opposed spins and no net moment, has a gap that is 0.07 eV wider. In the rougher runs, an opposed order at +0.3 meV per V has a gap in r²SCAN+U that is 0.24 eV wider than parallel spins'. The list leaves out further states, from +0.3 up.", "The electrons with a U may settle in several states, and this is the lowest that a search found in this cell."]}}